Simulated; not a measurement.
{"material": "amorphous SiO₂/largely crystalline HfO₂ with an oxide layer of 50% Ba and 50% Y, at 3.6×10¹⁴ cations/cm²", "family": "thinner and thicker dipole layers between amorphous silica and largely crystalline hafnia", "design": {"dopant": "Y", "codopant": "Ba", "share": 50, "cations": 4}, "added_cations_1e14_per_cm2": {"Ba": 1.81, "Y": 1.81}, "method": "Learned potentials made this structure. NEP89 quenched the two films, and PET-MAD relaxed them, and then, with every mass set to 25 u, melted the middle of the stack at 5000 K, held it at 3200 K for 4.5 ps, cooled it to 1400 K in 9 ps and then to 100 K, and relaxed it. r²SCAN at 500 eV (PAW, Γ point, dipole correction) then relaxed it for up to 12 steps, towards 0.12 eV/Å. Atoms tagged 0 stayed where the potentials put them, and those tagged 2 moved as one body. The undoped stacks' and crystalline oxides' values were calculated beforehand in the DFT code, with the same PAW files. A threshold shift is the vacuum step of a blank, which is the same stack with a layer of HfO₂, less this stack's. The blank's layer has as many cations as this one. What HSE06 adds to the blank is taken from a blank with eight. No cell was tested for whether bonds still join the silica to the hafnia.", "check_against_measurements": "At this dose the method failed its check. With La, Al and Y, mean shifts from the blank were 0.165 V off, where predicting no shift gives 0.166, though the three came out in the measured order. From the stack with no layer, which wasn't the check's zero, they were 0.05 V off. The measured values were interpolated or scaled from other doses, and the other elements and quantities are unchecked at this one. No measured shift was compared for Ba. Measured with Y alone, in other stacks: −0.14 V for 0.1 nm of its oxide, and −0.22 V for 0.7 nm (Zheng et al., IEEE Transactions on Electron Devices, 2022).", "limits": "There is no silicon channel, gate metal or fixed charge, and the layer was put at the interface by hand. The potentials have no explicit long-range electrostatics. PET-MAD's energies favour large dipoles more than r²SCAN's do, so it probably exaggerates differences between layers. The slab's free faces can set its gap. The melt's height is fixed by an assumed volume for each oxide, which the added thickness mostly repeats.", "note": "This is one small glass. Its step scatters from glass to glass by 0.6 to 1.2 V, depending on the layer, so only the mean of many is a prediction. A state's shares are as the DFT code divides it among the atoms, and another division would give other shares.", "zero_of_the_shifts": "The blank only adds HfO₂ to HfO₂, which should shift nothing, yet its vacuum step lies 0.21 ± 0.05 V from that of the stack with no layer, for an unknown cause. So the zero of these shifts is unsure by about that much, and those from the blank were mostly more negative than the measured ones.", "threshold_shift_of_all_cells_V": {"mean": -0.535, "standard_error": 0.074, "cells": 128, "mean_from_the_stack_with_no_layer": -0.322}, "r2SCAN": {"vacuum_step_hafnia_less_silica_eV": -1.999, "slab_gap_eV": 3.392, "highest_filled_state_shares": {"O": 0.95, "Si": 0.04, "Hf": 0.0, "Ba": 0.01, "Y": 0.0}, "lowest_empty_state_shares": {"O": 0.46, "Si": 0.0, "Hf": 0.53, "Ba": 0.0, "Y": 0.0}, "threshold_shift_V": 1.012, "largest_force_left_eV_per_angstrom": 0.087, "dopants": {"Ba": {"effective_coordination_number": 5.27, "oxygen_bond_angstrom": 2.788, "share_of_its_oxygens_on_Si": 0.77, "share_of_its_oxygens_on_Hf": 0.62}, "Y": {"effective_coordination_number": 4.45, "oxygen_bond_angstrom": 2.213, "share_of_its_oxygens_on_Si": 0.88, "share_of_its_oxygens_on_Hf": 0.5}}, "Si_O_Si_bridges": 41, "oxygens_on_one_Si": 14, "O_O_bonds": 0}, "structure_from_the_learned_potentials": {"cell_angstrom": [10.5, 10.5, 28.0], "elements": "O O Si O O O O O O Si Si O Si Si Si O O O Si O O O Si O O O Si Si O O Si O O O Si O Si O O Si O O O O O Si O Si O Si Si O O Si Si Si O O O O O Si O O O O Si Si O O O O Hf Hf O Hf O O Hf O Hf O O Hf Hf O Hf O Hf O O O O O O Hf O O O O O Hf O Hf O O Hf Hf O O Hf O O O O O O O O O Hf O O O O Hf O O Hf Hf Hf O O Hf O Hf Hf O O O O O Hf O Ba Ba O O Y O O Y O", "tags": "100001000111110101000100000111101001000111011101100111001001000100101010111212121111222121222211111122111121212122212122121122121111222222221122111111111", "positions_angstrom": [[5.534, 4.531, 10.13], [2.27, 1.735, 8.325], [4.449, 5.534, 6.127], [8.019, 7.15, 5.135], [8.524, 3.012, 6.359], [10.38, 5.034, 10.424], [5.318, 6.712, 5.387], [0.569, 9.319, 8.575], [6.514, 10.289, 7.625], [2.898, 0.776, 9.488], [4.363, 7.87, 13.314], [5.792, 8.62, 9.624], [0.335, 0.925, 11.399], [6.174, 8.992, 11.163], [6.81, 8.898, 8.443], [2.925, 1.004, 14.824], [5.598, 1.404, 5.762], [8.337, 9.016, 9.053], [6.651, 0.181, 6.027], [6.735, 7.722, 7.333], [9.37, 0.597, 7.778], [4.592, 1.006, 12.925], [8.494, 4.187, 7.472], [1.124, 5.967, 8.25], [9.398, 8.479, 6.826], [2.342, 7.92, 7.104], [1.857, 1.486, 6.737], [9.595, 3.658, 10.137], [4.212, 1.345, 10.294], [3.362, 6.732, 12.739], [2.146, 2.105, 15.664], [7.057, 4.287, 8.172], [1.084, 5.587, 13.065], [2.818, 5.676, 6.033], [5.484, 4.293, 8.517], [0.862, 1.076, 12.927], [4.62, 2.615, 6.26], [8.17, 0.663, 5.59], [8.886, 5.684, 7.056], [6.868, 6.114, 13.868], [4.844, 8.685, 12.01], [6.731, 5.192, 12.508], [1.88, 10.378, 6.505], [7.426, 8.181, 11.656], [10.32, 2.395, 10.852], [1.35, 5.48, 9.795], [4.791, 5.529, 7.723], [1.811, 6.846, 12.306], [6.416, 0.12, 11.173], [1.972, 9.331, 7.739], [1.638, 6.504, 6.784], [8.101, 3.828, 10.73], [9.806, 10.239, 11.217], [6.622, 4.115, 11.288], [9.27, 1.555, 6.455], [6.573, 7.714, 5.713], [1.599, 6.84, 10.7], [0.367, 1.914, 6.178], [4.869, 4.063, 5.528], [2.977, 2.328, 17.084], [4.868, 2.918, 7.861], [9.285, 6.987, 6.173], [3.149, 9.836, 8.731], [5.998, 2.707, 11.787], [9.59, 3.572, 8.5], [6.321, 9.27, 5.24], [5.331, 1.246, 11.522], [9.541, 9.507, 8.082], [1.776, 0.691, 10.636], [3.066, 2.214, 5.94], [2.423, 4.367, 10.07], [0.346, 6.641, 5.782], [4.652, 9.41, 18.754], [6.116, 5.351, 17.009], [0.073, 10.415, 18.814], [3.046, 0.694, 21.328], [6.561, 9.8, 14.361], [8.296, 9.786, 20.849], [1.151, 5.338, 15.081], [6.544, 7.381, 22.862], [4.882, 0.214, 14.777], [2.83, 8.519, 18.609], [10.273, 5.727, 19.187], [1.298, 4.596, 18.787], [10.045, 5.942, 21.339], [3.042, 4.568, 22.813], [8.299, 3.277, 22.436], [5.778, 1.716, 15.889], [4.797, 8.529, 22.433], [9.923, 5.317, 16.032], [1.297, 7.058, 21.047], [4.794, 1.812, 21.042], [4.796, 7.06, 21.044], [3.043, 9.818, 22.796], [4.553, 10.235, 16.949], [7.909, 9.414, 18.487], [5.54, 7.039, 14.042], [0.444, 2.815, 18.563], [7.772, 5.35, 18.002], [6.812, 5.086, 15.166], [10.044, 7.38, 22.862], [3.046, 5.941, 21.339], [0.866, 1.228, 16.256], [8.093, 8.995, 15.195], [8.215, 10.417, 16.776], [3.227, 0.731, 19.159], [6.545, 5.944, 21.336], [1.448, 1.227, 18.22], [10.049, 2.127, 22.856], [1.792, 3.412, 14.813], [8.296, 8.532, 22.434], [9.722, 9.43, 14.225], [8.301, 4.536, 20.856], [1.3, 1.812, 21.037], [1.291, 9.783, 20.849], [6.258, 0.592, 18.964], [6.548, 9.824, 22.805], [7.983, 7.871, 16.872], [4.801, 9.784, 20.85], [10.05, 4.57, 22.813], [0.787, 8.527, 19.141], [3.046, 2.124, 22.862], [2.817, 5.866, 19.214], [3.698, 9.011, 14.278], [4.791, 4.534, 20.857], [4.795, 3.277, 22.437], [4.785, 6.78, 17.142], [6.546, 4.57, 22.807], [4.951, 1.753, 17.666], [9.304, 6.512, 17.526], [2.833, 6.858, 17.265], [0.76, 7.546, 17.426], [8.294, 7.06, 21.045], [10.048, 0.692, 21.329], [6.546, 2.13, 22.858], [1.296, 8.527, 22.434], [6.546, 0.695, 21.33], [3.048, 7.378, 22.865], [10.045, 9.822, 22.804], [8.297, 1.811, 21.042], [6.308, 8.391, 18.874], [5.603, 3.613, 17.751], [1.298, 3.276, 22.435], [1.296, 4.532, 20.854], [2.656, 3.158, 12.164], [8.354, 2.488, 16.513], [8.143, 7.13, 14.041], [9.35, 8.115, 19.023], [1.42, 9.9, 14.162], [2.253, 6.934, 15.353], [2.032, 4.976, 16.973], [9.431, 8.413, 12.188], [1.153, 8.244, 12.771]]}, "structure_after_r2SCAN": {"cell_angstrom": [10.5, 10.5, 28.0], "elements": "O O Si O O O O O O Si Si O Si Si Si O O O Si O O O Si O O O Si Si O O Si O O O Si O Si O O Si O O O O O Si O Si O Si Si O O Si Si Si O O O O O Si O O O O Si Si O O O O Hf Hf O Hf O O Hf O Hf O O Hf Hf O Hf O Hf O O O O O O Hf O O O O O Hf O Hf O O Hf Hf O O Hf O O O O O O O O O Hf O O O O Hf O O Hf Hf Hf O O Hf O Hf Hf O O O O O Hf O Ba Ba O O Y O O Y O", "tags": "100001000111110101000100000111101001000111011101100111001001000100101010111212121111222121222211111122111121212122212122121122121111222222221122111111111", "positions_angstrom": [[5.489, 4.492, 10.13], [2.27, 1.735, 8.325], [4.449, 5.534, 6.127], [8.019, 7.15, 5.135], [8.524, 3.012, 6.359], [10.236, 5.173, 10.343], [5.318, 6.712, 5.387], [0.569, 9.319, 8.575], [6.514, 10.289, 7.625], [2.867, 0.778, 9.49], [4.008, 7.845, 13.265], [5.776, 8.608, 9.616], [0.229, 1.008, 11.263], [5.938, 8.92, 11.202], [6.81, 8.898, 8.443], [2.473, 1.077, 14.638], [5.598, 1.404, 5.762], [8.34, 8.972, 9.073], [6.651, 0.181, 6.027], [6.735, 7.722, 7.333], [9.37, 0.597, 7.778], [4.34, 1.13, 12.902], [8.494, 4.187, 7.472], [1.124, 5.967, 8.25], [9.398, 8.479, 6.826], [2.342, 7.92, 7.104], [1.857, 1.486, 6.737], [9.541, 3.749, 10.126], [4.173, 1.369, 10.27], [2.936, 6.711, 12.852], [1.56, 2.054, 15.505], [7.057, 4.287, 8.172], [0.634, 5.586, 13.016], [2.818, 5.676, 6.033], [5.484, 4.293, 8.517], [0.505, 0.94, 12.846], [4.62, 2.615, 6.26], [8.17, 0.663, 5.59], [8.886, 5.684, 7.056], [6.488, 6.021, 13.926], [4.538, 8.552, 11.91], [6.547, 5.123, 12.548], [1.88, 10.378, 6.505], [7.183, 8.147, 11.806], [10.356, 2.566, 10.88], [1.261, 5.542, 9.808], [4.791, 5.529, 7.723], [1.413, 6.843, 12.319], [6.209, 0.034, 11.309], [1.972, 9.331, 7.739], [1.638, 6.504, 6.784], [8.057, 3.863, 10.766], [9.626, 10.482, 10.795], [6.554, 4.077, 11.298], [9.27, 1.555, 6.455], [6.573, 7.714, 5.713], [1.451, 6.904, 10.7], [0.367, 1.914, 6.178], [4.869, 4.063, 5.528], [2.32, 2.283, 16.947], [4.868, 2.918, 7.861], [9.285, 6.987, 6.173], [3.149, 9.836, 8.731], [6.033, 2.626, 11.788], [9.59, 3.572, 8.5], [6.321, 9.27, 5.24], [5.196, 1.254, 11.552], [9.541, 9.507, 8.082], [1.73, 0.743, 10.64], [3.066, 2.214, 5.94], [2.295, 4.418, 10.178], [0.346, 6.641, 5.782], [3.946, 9.42, 18.616], [5.339, 5.311, 16.926], [-0.644, 10.369, 18.621], [2.248, 0.646, 21.205], [6.074, 9.81, 14.286], [7.498, 9.738, 20.727], [0.441, 5.319, 15.038], [5.747, 7.333, 22.74], [4.409, 0.239, 14.736], [2.083, 8.56, 18.408], [9.426, 5.599, 19.094], [0.515, 4.595, 18.621], [9.248, 5.894, 21.217], [2.244, 4.519, 22.69], [7.502, 3.229, 22.313], [5.24, 1.765, 15.871], [4.0, 8.48, 22.311], [9.248, 5.121, 16.089], [0.5, 7.01, 20.924], [3.997, 1.764, 20.92], [3.999, 7.012, 20.922], [2.246, 9.77, 22.673], [3.884, 10.276, 16.813], [7.248, 9.416, 18.317], [5.174, 6.988, 13.989], [-0.194, 2.762, 18.359], [6.857, 5.548, 18.05], [6.235, 4.943, 15.163], [9.247, 7.332, 22.739], [2.248, 5.893, 21.217], [0.334, 1.042, 16.019], [7.629, 8.957, 15.019], [7.644, 10.435, 16.619], [2.482, 0.712, 19.047], [5.747, 5.896, 21.214], [0.767, 1.155, 18.032], [9.252, 2.079, 22.733], [1.077, 3.37, 14.726], [7.498, 8.483, 22.312], [9.231, 9.479, 14.02], [7.503, 4.488, 20.734], [0.502, 1.763, 20.915], [0.494, 9.735, 20.726], [5.497, 0.584, 18.887], [5.75, 9.775, 22.683], [7.397, 7.957, 16.775], [4.004, 9.736, 20.727], [9.253, 4.522, 22.691], [0.054, 8.498, 19.021], [2.248, 2.076, 22.74], [2.005, 5.88, 19.103], [3.309, 9.008, 14.176], [3.994, 4.486, 20.734], [3.998, 3.229, 22.315], [4.052, 6.778, 16.977], [5.749, 4.522, 22.685], [4.295, 1.784, 17.601], [8.516, 6.451, 17.464], [2.108, 6.861, 17.156], [-0.004, 7.369, 17.399], [7.497, 7.012, 20.922], [9.25, 0.644, 21.207], [5.748, 2.082, 22.736], [0.498, 8.479, 22.311], [5.748, 0.647, 21.208], [2.251, 7.33, 22.743], [9.248, 9.773, 22.682], [7.5, 1.763, 20.92], [5.603, 8.429, 18.694], [4.725, 3.677, 17.761], [0.501, 3.228, 22.313], [0.498, 4.484, 20.732], [2.408, 3.182, 12.25], [7.824, 2.38, 15.85], [7.743, 6.984, 14.254], [8.634, 8.07, 18.969], [0.973, 9.814, 14.178], [1.411, 7.037, 15.284], [1.416, 4.955, 16.826], [9.186, 8.731, 11.833], [0.708, 8.254, 12.683]]}, "run_times": ["melt and quench of 2 cells with the learned potential PET-MAD, 64 runs (153 atoms): 1,870 to 5,090 s each on 4 vCPUs (AMD EPYC, Intel Xeon).", "r²SCAN relaxation, 128 runs (153 atoms): 103 to 1,250 s each on 16 vCPUs (AMD EPYC, Intel Xeon).", "HSE06 single point, 4 runs (153 atoms): 381 to 768 s each on 16 vCPUs (AMD EPYC, Intel Xeon)."]}